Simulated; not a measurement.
{"formula": "SrCu(SO4)2", "space_group": "P-1", "property": "electric field gradients and quadrupole couplings", "method": {"name": "r²SCAN+U (U = 3 eV on Cu)", "program": "dft", "known_error": "In our tests on 74 crystals, none a known magnet or with a U, 83 quadrupole couplings lay typically 10% from the measured ones, but small ones can be far off, and in four salts with nearly degenerate d orbitals Fe's Mössbauer splittings were mostly 1.6 to 3 times too large."}, "notes": ["The gradients are for atoms at rest. Vzz is the tensor's principal value of largest size. A coupling is the size of eQVzz/h, for the isotope's tabulated quadrupole moment Q (Stone, IAEA, INDC(NDS)-0833, 2021). A site's number counts its element's sites in the structure's order.", "The gradients are those of the magnetic state, whose order, uneven filling of the orbitals or slight distortion can give a site a gradient or an asymmetry that the structure's symmetry forbids. Where it makes a site's atoms differ, the largest is given. An NQR line leaves out the hyperfine field of that order, which would split it.", "The remaining notes are on the crystal's structure and ground state.", "In our tests on ten oxides and oxychlorides of divalent Cu, the gap in r²SCAN with a U missed measured ones by 0.4 eV on average, and was from 1.0 too narrow to 0.4 too wide.", "r²SCAN+U can choose the wrong magnetic order, or give one to a crystal that really has none.", "With a U, an order of the d orbitals can distort a crystal far more than it really does."], "caution": "Some of these results are doubtful; see the notes after them.", "structure": {"cell": {"a": 4.7, "b": 4.783, "c": 7.58, "alpha": 87.65, "beta": 72.12, "gamma": 61.44}, "sites": [["Sr", "1a", 0, 0, 0], ["Cu", "1g", 0, 0.5, 0.5], ["S", "2i", 0.4883, 0.2605, 0.7395], ["O", "2i", 0.1726, 0.7522, 0.3262], ["O", "2i", 0.2359, 0.5297, 0.6696], ["O", "2i", 0.3614, 0.328, 0.9467], ["O", "2i", 0.4811, 0.047, 0.3113]], "relaxed_in": "r²SCAN+U (U = 3 eV on Cu)", "starting_structure": "a calculated one from the Alexandria database"}, "values": {"sites": {"Sr": {"Vzz_1e21_V_per_m2": 2.99, "asymmetry": 0.82, "isotope": "87Sr", "quadrupole_coupling_size_MHz": 22.0, "highest_NQR_line_MHz": 3.46}, "Cu": {"Vzz_1e21_V_per_m2": -23.8, "asymmetry": 0.15, "Vzz_axis": "at 86° to its shortest bond (to O)", "isotope": "63Cu", "quadrupole_coupling_size_MHz": 127, "highest_NQR_line_MHz": 63.5}, "S": {"Vzz_1e21_V_per_m2": -1.13, "asymmetry": 0.83, "isotope": "33S", "quadrupole_coupling_size_MHz": 1.9, "highest_NQR_line_MHz": 1.05}, "O1": {"Vzz_1e21_V_per_m2": 13.9, "asymmetry": 0.39, "isotope": "17O", "quadrupole_coupling_size_MHz": 8.63, "highest_NQR_line_MHz": 2.52}, "O2": {"Vzz_1e21_V_per_m2": 13.8, "asymmetry": 0.41, "isotope": "17O", "quadrupole_coupling_size_MHz": 8.53, "highest_NQR_line_MHz": 2.48}, "O3": {"Vzz_1e21_V_per_m2": 12.7, "asymmetry": 0.05, "isotope": "17O", "quadrupole_coupling_size_MHz": 7.83, "highest_NQR_line_MHz": 2.35}, "O4": {"Vzz_1e21_V_per_m2": 12.9, "asymmetry": 0.22, "isotope": "17O", "quadrupole_coupling_size_MHz": 8.0, "highest_NQR_line_MHz": 2.38}}}, "ground_state": {"method": "r²SCAN+U", "program": "dft", "energy_above_hull_meV_per_atom": 38, "magnetic_order": "antiferromagnetic"}, "notes_on_the_results": {"notes": ["By Löwdin's projections, Cu's d orbitals hold 9.19 electrons, and dxy + dx²−y² − (dxz + dyz)/2 − dz² is −0.74, with z along the axis of Vzz. These counts move charge from anions to cations, so they compare only between sites with like neighbours, and to about 0.03 electron. A positive imbalance makes Vzz more positive, but uneven p orbitals, which aren't counted, often outweigh it.", "Where the asymmetry is near 1, Vzz's sign and axis say little.", "The remaining notes are on the crystal's structure and ground state.", "The crystal's relaxation began in space group R-3 with 12 atoms in the primitive cell, and didn't keep that symmetry.", "The electrons with a U may settle in several states, and this is the lowest that a search found in this cell."]}, "run_times": {"this_property": ["r²SCAN+U single point with electric field gradients (24 atoms, 144 k-points, spin-polarised): 36 s on 16 vCPUs (AMD EPYC).", "r²SCAN+U single point (24 atoms, 144 k-points, spin-polarised): 33 s on 16 vCPUs (AMD EPYC).", "Together these used 18 vCPU-minutes."]}}